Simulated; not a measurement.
{"formula": "BiSbBr6", "space_group": "C2", "property": "refractive index and optical absorption", "method": {"name": "r²SCAN with spin–orbit coupling, by independent particles, with the shift that would give HSE06's gap without the coupling, and without excitons, local fields or phonons", "program": "dft", "known_error": "In our tests it missed 15 measured gaps of compounds of Tl, Pb or Bi by 0.4 eV on average, mostly too low, and eight refractive indices were 4% too high."}, "notes": ["Each transition is smeared by 0.1 eV, which limits how well an onset is placed.", "Local fields would lower the index and the absorption most for light polarised perpendicular to its layers. In our tests on four layered semiconductors, that index less the one within the layers was 0.2 to 0.6 too high, so a large birefringence may be half the real one, and a small one many times too small or of the wrong sign.", "The remaining notes are on the crystal's structure and ground state.", "Without spin–orbit coupling, the gap in r²SCAN+rVV10 of a compound of Pb, Bi or Po can be far wider than the real one, as it is in PbTe and Bi₂Te₃.", "With spin–orbit coupling a gap in r²SCAN+rVV10 is usually too narrow, so it needn't be nearer the real one than the gap without."], "structure": {"cell": {"a": 7.05, "b": 12.215, "c": 6.809, "beta": 110}, "sites": [["Bi", "2a", 0, 0, 0], ["Sb", "2a", 0, 0.3327, 0], ["Br", "4c", 0.2426, 0.3345, 0.746], ["Br", "4c", 0.2424, 0.1692, 0.261], ["Br", "4c", 0.251, 0.9948, 0.7446]], "relaxed_in": "r²SCAN+rVV10", "starting_structure": "a calculated one from the Open Quantum Materials Database"}, "values": {"refractive_index_at_long_wavelengths": 2.4, "electronic_permittivity": 5.74, "refractive_index_at_589_nm": 2.66, "refractive_index_at_589_nm_by_polarisation": {"perpendicular to the ab plane": 2.59, "along a": 2.69, "along b": 2.7}, "birefringence_at_long_wavelengths": 0.066, "birefringence_at_589_nm": 0.112, "abbe_number": null, "onset_of_direct_absorption_at_1_per_μm_eV": 2.41, "onset_above_band_gap_eV": 0.03, "onset_of_direct_absorption_at_10_per_μm_eV": 2.79, "direct_absorption_at_589_nm_per_μm": 0, "efficiency_of_an_ideal_solar_cell_0.5_μm_thick_by_direct_absorption_percent": 13.8}, "ground_state": {"method": "r²SCAN+rVV10", "program": "dft", "energy_above_hull_meV_per_atom": 12, "magnetic_order": "none"}, "notes_on_the_results": {"notes": ["Every transition is moved up by 0.40 eV, which without the coupling would make the least direct gap 2.97 eV, as in HSE06. The coupling narrows r²SCAN's least direct gap by 0.59 eV, to 1.99 eV, which the shift makes 2.38 eV. It narrows r²SCAN's band gap by 0.59 eV, and the same change turns the 2.97 eV in HSE06 into 2.38 eV.", "The polarisations' onsets lie close together: their spread, from where one reaches 1 per μm to where all do, is 0.02 eV.", "Up to 9 eV, the mean ε₂, smoothed by 0.1 eV, has peaks of 7.0 at 3.7 eV, 9.2 at 4.3 eV and 9.1 at 5.4 eV.", "The mean index rises by 0.3323 from 656 to 486 nm, for an Abbe number of 5.0, which doesn't count, since the crystal absorbs at or near those wavelengths.", "Sunlight (AM1.5G) offers 7.8 mA/cm² above the band gap of 2.38 eV, of which a film 500 nm thick on a mirror, with no reflection at its front, absorbs 7.2. With only the radiative loss of a perfect absorber with that gap, a film's efficiency would be 13.8%.", "Without the coupling, by the same functional and shift, absorption would reach 1 per μm at 3.06 eV, which is 0.09 eV above its band gap of 2.97 eV; the spread between polarisations would be 0.33 eV; the index at 589 nm would be 2.51; the Abbe number would be 9.4; a film's efficiency would be 4.0%."]}, "run_times": {"this_property": ["r²SCAN single point, 2 runs (8 atoms): 12 s (36 k-points) and 20 s (135 k-points) on 4 vCPUs (Intel Xeon).", "r²SCAN single point with band energies, 2 runs (8 atoms, 36 k-points): 11 s (bands at 5 k-points) and 22 s (bands at 65 k-points) on 4 vCPUs (Intel Xeon).", "HSE06 single point with band energies (8 atoms, 36 k-points, bands at 3 k-points): 25 s on 16 vCPUs (Intel Xeon).", "r²SCAN+SOC single point with band energies (8 atoms, 36 k-points, with a search for the band edges over many further k-points): 11 s on 16 vCPUs (Intel Xeon).", "r²SCAN+SOC single point with independent-particle optics (8 atoms, 4×4×4 k-mesh, 12×12×12 k-mesh for the optics, 168 bands): 11 min on 16 vCPUs (Intel Xeon).", "r²SCAN single point with independent-particle optics (8 atoms, 4×4×4 k-mesh, 12×12×12 k-mesh for the optics, 84 bands): 60 s on 16 vCPUs (AMD EPYC).", "r²SCAN single point with independent-particle optics (8 atoms, 4×4×4 k-mesh, 84 bands, k·p interpolation between the k-points): 60 s on 4 vCPUs (Intel Xeon).", "Together these used 3.5 vCPU-hours."]}}